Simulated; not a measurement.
{"formula": "SrSO3", "space_group": "P2_1/m", "property": "lattice thermal conductivity", "of": {"temperature_K": 300}, "method": {"name": "the phonons' Boltzmann equation with three-phonon, four-phonon and isotope scattering, and wave-like tunnelling between branches, on forces from r²SCAN", "program": "The DFT code, phono3py 4.13 and FourPhonon 1.3, with our own scripts for the force constants", "known_error": "In our test of r²SCAN near 300 K on 44 crystals that are bonded in three dimensions, it lay typically 13% above single crystals' measured values and 50% above polycrystals', and one in ten was off by a factor of 2."}, "notes": ["The crystal is taken as perfectly ordered, and any mixing of its elements on one kind of site, as in a solid solution, would usually lower the conductivity, and greatly if their masses differ widely.", "The conductivity is a mean over directions, for the perfect lattice as it is at 0 K, whether or not that survives to this temperature.", "The force constants were fitted to the forces in 142 randomly displaced supercells, with Born charges found by perturbation theory with r²SCAN.", "The strongest bonds set the cubic forces' share, which says little of a loosely held atom.", "The carriers' medians are weighted by the heat that each mode carries, and that of the free path needn't be the product of the other two. These medians follow whichever modes still carry the heat, so more scattering can raise them.", "Branches are counted from the lowest at each wavevector.", "The phonons' mesh has 891 wavevectors, and a listed mode's share of the heat is that of all its equivalent wavevectors together. The modes nearest Γ also stand for the longer waves that the mesh misses, so their shares, and those of the lowest frequencies, depend on the mesh. The four-phonon rates are sampled at random, so the lifetime and share of a mode that is scattered mostly that way can be far off.", "Tunnelling between branches is in the conductivity, and is left out of the shares of the heat and of the medians.", "An element's sites are numbered in the order in which the structure lists them.", "Wavevectors q are in the reciprocal axes of the conventional cell.", "The remaining notes are on the crystal's structure and ground state.", "The gap in r²SCAN is typically 20 to 30% too narrow, by our tests."], "values": {"conductivity_W_per_m_K": 2.6, "conductivity_by_axis_W_per_m_K": {"a": 3.0, "b": 2.4, "c": 2.1}, "principal_conductivities_W_per_m_K": [2.0, 2.4, 3.4], "isotopically_pure_conductivity_W_per_m_K": 2.6, "conductivity_in_100_nm_grains_W_per_m_K": 2.2, "conductivity_by_axis_within_one_100_nm_grain_W_per_m_K": {"a": 2.5, "b": 2.1, "c": 1.7}, "frequency_below_which_heat_is_carried_in_100_nm_grains_cm-1": {"50%": 82, "90%": 194}, "percent_of_heat_by_the_lowest_three_branches_in_100_nm_grains": 62, "lattice_thermal_diffusivity_mm2_per_s": 1.2, "isochoric_heat_capacity_MJ_per_m3_K": 2.14, "heat_carriers": {"median_free_path_nm": 9.2, "median_speed_km_per_s": 2.7, "median_lifetime_ps": 3.1, "percent_of_heat_capacity_that_carries_half_the_heat": 1.8}, "frequency_below_which_heat_is_carried_cm-1": {"50%": 72, "90%": 184}, "percent_of_heat_by_frequency_cm-1": {"0 to 25": 8, "25 to 50": 25, "50 to 75": 19, "75 to 100": 16, "100 to 125": 9, "125 to 150": 6, "150 to 175": 6, "175 to 200": 3, "200 to 225": 2, "225 to 250": 1, "over 250": 4}, "percent_of_heat_by_branch": {"1": 23, "2": 21, "3": 24, "4": 5, "5": 4, "6": 2, "7 to 30": 21}, "modes_that_carry_the_most_heat": [{"branch": 3, "at": "q = (1/11, 0, 0)", "equivalent_wavevectors": 2, "frequency_cm-1": 42, "speed_km_per_s": 5.9, "lifetime_ps": 19, "percent_of_heat": 3.4}, {"branch": 3, "at": "q = (0, 0, 1/9)", "equivalent_wavevectors": 2, "frequency_cm-1": 33, "speed_km_per_s": 5.5, "lifetime_ps": 17, "percent_of_heat": 2.2}, {"branch": 3, "at": "q = (1/11, 0, −1/9)", "equivalent_wavevectors": 2, "frequency_cm-1": 40, "speed_km_per_s": 5.2, "lifetime_ps": 16, "percent_of_heat": 2.2}, {"branch": 2, "at": "q = (0, 0, 1/9)", "equivalent_wavevectors": 2, "frequency_cm-1": 17, "speed_km_per_s": 2.7, "lifetime_ps": 54, "percent_of_heat": 1.8}, {"branch": 3, "at": "q = (0, 1/9, 1/9)", "equivalent_wavevectors": 4, "frequency_cm-1": 47, "speed_km_per_s": 5.0, "lifetime_ps": 6.5, "percent_of_heat": 1.4}, {"branch": 1, "at": "q = (1/11, 0, 0)", "equivalent_wavevectors": 2, "frequency_cm-1": 22, "speed_km_per_s": 3.3, "lifetime_ps": 24, "percent_of_heat": 1.4}, {"branch": 1, "at": "q = (1/11, 1/9, −1/9)", "equivalent_wavevectors": 4, "frequency_cm-1": 29, "speed_km_per_s": 2.8, "lifetime_ps": 18, "percent_of_heat": 1.2}, {"branch": 1, "at": "q = (1/11, 0, −1/9)", "equivalent_wavevectors": 2, "frequency_cm-1": 23, "speed_km_per_s": 3.1, "lifetime_ps": 26, "percent_of_heat": 1.2}], "heat_capacity_weighted_anharmonic_linewidth_percent_of_frequency": 2.5, "cubic_forces_at_classical_thermal_displacements_percent_of_harmonic": 14, "four_phonon_percent_of_heat_carrying_phonons_scattering": 18, "tunnelling_percent_of_conductivity": 8}, "structure": {"cell": {"a": 4.435, "b": 5.273, "c": 6.285, "beta": 105.89}, "sites": [["Sr", "2e", 0.1583, 0.25, 0.2776], ["S", "2e", 0.4237, 0.25, 0.8285], ["O", "2e", 0.7826, 0.25, 0.8745], ["O", "4f", 0.3164, 0.0212, 0.6758]], "relaxed_in": "r²SCAN", "starting_structure": "a calculated one from the Open Quantum Materials Database"}, "ground_state": {"method": "r²SCAN", "program": "dft", "energy_above_hull_meV_per_atom": 71, "magnetic_order": "none"}, "notes_on_the_results": {"notes": ["The direction of the lowest principal value lies 15° from c.", "The conductivity would be 31% higher without four-phonon scattering, and unchanged in the relaxation-time approximation.", "Our own correction for the longest sound waves, which phono3py's mesh samples poorly, gives 10% of the conductivity.", "The grains' walls are taken to scatter every phonon. The conductivity in grains includes 0.21 W/(m K) of tunnelling, which was calculated again with the walls' scattering added to the modes' widths. The values by axis within one grain include tunnelling.", "Tunnelling isn't calculated again for the mean values without four-phonon scattering and with one isotope of each element, but is held at 0.21 W/(m K).", "By the fitted force constants, the lowest optical mode at Γ is 100 cm⁻¹, moving the atoms mostly along b, with 70% of its kinetic energy on Sr, 15% on O (14% on O2) and 15% on S; and the lowest mode of the waves that double the cell, at q = (0, 0, 1/2), is 54 cm⁻¹, moving the atoms mostly along b, with 39% of its kinetic energy on Sr, 34% on O (21% on O2 and 13% on O1) and 27% on S. A mode can be low because its atoms are heavy, so these shares needn't show which atom is held most loosely.", "A separate calculation of its harmonic spectrum, by frozen waves, found no imaginary mode at its own wavevectors."]}, "run_times": {"this_property": ["Drawing of randomly displaced supercells: 2 s on 4 vCPUs (AMD EPYC).", "r²SCAN single point, 26 runs (50 atoms): from 7 s (2×2×2 k-mesh) to 12 s (12 k-points) on 16 vCPUs (AMD EPYC), summing to 3.8 min.", "r²SCAN single point, 120 runs: from 7 s (30 atoms, 6 k-points) to 23 s (50 atoms, 6 k-points) on 4 vCPUs (AMD EPYC), summing to 29 min.", "r²SCAN DFPT permittivity and Born charges with their ground state (10 atoms, 60 k-points, further k-points of its own for the field's response): 10 s on 16 vCPUs (AMD EPYC).", "phono3py and FourPhonon, phonon Boltzmann transport with three-phonon scattering and randomly sampled four-phonon processes, after a fit of force constants to given forces (10 atoms, 891 three-phonon q-points): 4.4 min on 16 vCPUs (AMD EPYC).", "Together these used 4.2 vCPU-hours."]}}